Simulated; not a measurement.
{"formula": "Sr2SnSe4", "space_group": "P2_1/m", "property": "effective masses", "method": {"name": "r²SCAN+rVV10 without spin–orbit coupling or phonons, as the bare bands' conductivity masses, averaged over each edge's carriers at 300 K", "program": "The DFT code and BoltzTraP2 26.3.1", "known_error": "In our tests against HSE06 with spin–orbit coupling, r²SCAN's mean masses were 8% off for the electrons of 12 semiconductors and 13% off for the holes of nine, which were mostly too light."}, "notes": ["A carrier's mass is the harmonic mean over directions.", "The distance to the next band is the least at one k-point, among the states within 0.1 eV of the edge.", "Spin–orbit coupling on its heavy atoms can change the masses markedly.", "The remaining notes are on the crystal's structure and ground state.", "The gap in r²SCAN+rVV10 is typically 20 to 30% too narrow, by our tests."], "structure": {"cell": {"a": 7.216, "b": 7.162, "c": 8.464, "beta": 107.38}, "sites": [["Sr", "2e", 0.2281, 0.25, 0.0598], ["Sr", "2e", 0.2386, 0.25, 0.5574], ["Sn", "2e", 0.761, 0.25, 0.1914], ["Se", "2e", 0.567, 0.25, 0.8926], ["Se", "2e", 0.5715, 0.25, 0.3945], ["Se", "4f", 0.0048, 0.5129, 0.2543]], "relaxed_in": "r²SCAN+rVV10", "starting_structure": "a calculated one from the Alexandria database"}, "values": {"electron_mass_mₑ": 0.43, "electron_masses_by_direction_mₑ": {"along b": 0.32, "at 2° from c": 0.34, "at 2° from the normal to the bc plane": 1.1}, "electron_density_of_states_mass_mₑ": 0.44, "effective_density_of_conduction_states_at_300_K_per_cm3": 7.3e+18, "conduction_bottom_at": "Γ", "distance_to_the_next_conduction_band_eV": 0.11, "hole_mass_mₑ": 0.6, "hole_masses_by_direction_mₑ": {"along b": 0.24, "at 4° from the normal to the bc plane": 2.1, "at 4° from c": 2.9}, "hole_density_of_states_mass_mₑ": 1.0, "effective_density_of_valence_states_at_300_K_per_cm3": 2.5e+19, "valence_top_at": "Γ", "distance_to_the_next_valence_band_eV": 0.26}, "ground_state": {"method": "r²SCAN+rVV10", "program": "dft", "energy_above_hull_meV_per_atom": 51, "magnetic_order": "none"}, "notes_on_the_results": {"notes": ["The remaining notes are on the crystal's structure and ground state.", "Another structure of this formula, one built by analogy with a form of Sr₂GeSe₄, in space group Ama2, lies 38 meV per atom below the crystal."]}, "run_times": {"this_property": ["r²SCAN+rVV10 single point with band energies, 6 runs (14 atoms, 24 k-points): from 9 s (bands at 40 k-points) to 45 s (bands at 320 k-points) on 16 vCPUs (AMD EPYC), summing to 2.8 min.", "BoltzTraP2, band interpolation and Boltzmann transport (14 atoms, 4 bands, 694 irreducible k-points): 14 s on 4 vCPUs (Intel Xeon).", "Together these used 45 vCPU-minutes."]}}